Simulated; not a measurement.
{"formula": "PbBr2", "space_group": "Pnma", "property": "relaxed structure and ground state", "method": {"name": "PBEsol", "program": "VASP 6.6.1", "in_general": "The crystal is relaxed with density functional theory in VASP, a plane-wave PAW code, using PBEsol, a GGA functional, with spin. DFT starts from a learned potential's guess (PET-MAD or PET-OMat) where that lies near the starting structure, and from the starting structure too where the guess goes far. A few collinear magnetic orders are tried wherever a moment survives, and the relaxation keeps the starting symmetry unless such an order lowers it. All this is at 0 K, for perfectly ordered crystals, without zero-point energy, spin–orbit coupling, a Hubbard U or long-range dispersion forces. VASP gives the energies, forces and stresses, and our own optimiser moves the atoms and the cell, with the stress corrected for the finite cutoff.", "caveats": ["Spin–orbit coupling, which is left out, may narrow this gap. In our tests on 186 insulators with lead, pooled over methods from PBE and r²SCAN to hybrids and G₀W₀, it took 0.3 eV off the gap in the median, and up to 1.4."]}, "values": {"volume_Å3_per_atom": 29.81, "density_g_per_cm3": 6.81, "formation_energy_eV_per_atom": -0.881, "band_gap_eV": 3.02, "least_direct_gap_eV": 3.15, "magnetic_order": "none"}, "structure": {"cell": {"a": 7.954, "b": 4.679, "c": 9.613}, "sites": [["Pb", "4c", 0.2339, 0.25, 0.0874], ["Br", "4c", 0.0136, 0.25, 0.8405], ["Br", "4c", 0.1411, 0.25, 0.4166]], "relaxed_in": "PBEsol", "starting_structure": "a measured one from the Crystallography Open Database", "before_relaxation": {"space_group": "Pnma", "cell": {"a": 8.068, "b": 4.767, "c": 9.466}, "sites": [["Pb", "4c", 0.235, 0.25, 0.087], ["Br", "4c", 0.02, 0.25, 0.83], ["Br", "4c", 0.14, 0.25, 0.43]]}}, "measured": ["Measured at an unlisted temperature: a = 8.068 Å, b = 4.767 Å and c = 9.466 Å (Wyckoff, Crystal Structures, volume 1, 1963; COD 9009196). The relaxed volume is 1.7% smaller. In the measured cell, the relaxed fractional coordinates put every atom within 0.13 Å of its measured place."], "notes_on_the_results": {"notes": ["Relaxed PbBr₂: space group Pnma, 12 atoms in the primitive cell, 29.81 Å³ per atom, 6.81 g/cm³", "Neighbours: Pb has 7 Br at 2.95 to 3.25 Å. Br1 has 3 Pb (1 at 2.95 and 2 at 3.14 Å). Br2 has 4 Pb (2 at 3.03, 1 at 3.24 and 1 at 3.25 Å).", "Formation energy: −0.881 eV per atom, from fcc Pb (space group Fm-3m) and solid Br₂ (space group Cmce).", "Magnetism: no moments survive from a start with parallel spins.", "Band gap (PBEsol): 3.02 eV, indirect, from a point near k = (0, 0.33, 0) to a point near k = (0.38, 0, 0.4). The least direct gap is 3.15 eV, at a point near k = (0.33, 0.31, 0). Spin–orbit coupling, which is left out, may narrow this gap. In our tests on 186 insulators with lead, pooled over methods from PBE and r²SCAN to hybrids and G₀W₀, it took 0.3 eV off the gap in the median, and up to 1.4. Here k is in the reciprocal axes of the conventional cell."]}, "run_times": {"this_calculation": ["VASP, PBEsol single point (12 atoms, 16 k-points, spin-polarised, light settings): 38 s on 16 vCPUs (AMD EPYC).", "The learned potential PET-OMat, finite-difference Hessian to precondition DFT's relaxation, 2 runs (12 atoms): 8 to 11 s each on 4 vCPUs (AMD EPYC).", "VASP, PBEsol relaxation, 2 runs (12 atoms): 1.8 min (16 k-points, 5 steps) and 2.9 min (60 k-points, 3 steps) on 16 vCPUs (AMD EPYC).", "VASP, PBEsol single point with band energies (12 atoms, 45 k-points, bands at 171 k-points): 4.2 min on 16 vCPUs (Intel Xeon).", "Together these used 2.5 vCPU-hours."]}}